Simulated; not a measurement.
{"property": "binding energies and charge levels of a defect pair", "host": "monoclinic HfO₂", "formula": "HfO2", "space_group": "P2_1/c", "defect": "Lu on a site of Hf next to Y on a site of Hf", "symbol": "Lu_Hf–Y_Hf", "method": "The defects' values and the gaps are calculated by DFT, and not measured. The main ones are the hybrid HSE06's, with PBE0's and r²SCAN's beside them where those were obtained. The program is the DFT code, a plane-wave PAW code, at 420 eV, with one mean-value k-point in each supercell. In every functional the cell is held at r²SCAN's lattice, and the host's sites and the distances between them are r²SCAN's. At each charge r²SCAN relaxed many starts in the small cell (sites, bonds made or broken, spins and random moves), and the best of those in the main cell. HSE06 then relaxed the best few at the charges that might be stable, with further starts where a carrier might settle on one atom. PBE0, whose gap is wider, relaxed HSE06's lowest states again. Charged cells have Kumagai and Oba's correction (Phys. Rev. B 89, 195205), by our own code, with the static permittivity. Band edges are the perfect crystal's in the same functional, a hybrid's from a coarse mesh plus r²SCAN's change to a fine one, and they aren't shifted to the measured gap. As a check of the size, r²SCAN's lowest structures were relaxed again in the large cell. There is no spin–orbit coupling, dispersion term or vibrational energy. Each run's spin is collinear and fixed. Open shells with no net spin were tried only on dangling bonds in a covalent crystal, or where some moments had turned over by themselves. Holes on separate anions were mostly tried only with parallel spins, so their net spin is undecided.", "known_error": "Against 60 measured levels of pairs, most of them in Si and none a deep one in an oxide, this method's HSE06 missed by 0.09 eV on average and by at most 0.42, so close levels or spins may be in the wrong order, and 14 of the 60 came out metastable or at or beyond a band's edge. Against 18 measured binding energies HSE06 missed by 0.21 eV on average and by at most 0.74, nearly always binding too strongly. Other functionals' values weren't checked against measurements. Levels in wide-gap oxides and nitrides are probably less sure, since they move with the share of exact exchange. The large cell moved about 95% of r²SCAN's levels and bindings by 0.09 eV or less, though it tends to move a layered host's further. Searching 61 defects again, with three times the random moves, found a lower state in HSE06 for 5 of them, by 0.2 to 0.5 eV, and at 7 of 183 stable charges.", "definitions": "The two parts are nearest neighbours of their kinds of site, and an interstitial lies beside its partner or on an atom beside it. A binding energy is the separate parts' energy less the pair's, so it's positive where they attract. At a fixed charge the parts share it in the cheapest way that their counted states allow, which may leave a hole (h⁺) or an electron (e⁻) to the crystal. At a given Fermi level each has its own stable charge, and electrons come and go at that level. A neutral defect is the lowest of its neutral state and its charged ones with their carriers given to the crystal, at the band's edge or self-trapped. Each charge has the lowest sites, shape and spin that were found for it, so a level may join states on unlike sites. Levels are thermodynamic. Stable charges, structures and unlabelled values are HSE06's. A level at or just beyond an edge is of a localised state, and may lie inside the real gap, above all where HSE06's is too narrow. Another functional's values are for the same charges, from its own valence band, and may lie outside its own gap. They're left out where no such state was obtained in it, or its lowest isn't counted. A state isn't counted if a carrier has over 30% of its weight spread on the far half of the atoms, so shallow, hydrogen-like levels are missing, and such a donor or acceptor shows as charged across the gap. Nor is one in which the host breaks down at an extreme charge, by joining its anions with more holes than the parts bring or by further atoms leaving their sites, though most that have a milder charge's shape do count, as do most pairs with v_O at +2. Such states weren't searched in full. A state's energy is its cell's less the perfect cell's, with its electrons exchanged at the valence band's top and no reservoir for its atoms. Its nearest atoms are in Å from its middle. An atom's moment is the spin in its share of the cell, which can be a neighbour's dangling bond's. A small v is a vacancy.", "notes_with_values_in_HSE06_unless_they_name_another_method": ["Some of these results are doubtful; see the notes after them."], "band_gap_eV": {"HSE06": 5.69, "PBE0": 6.45, "r2SCAN": 4.59}, "binding_energies": {"at_fixed_charge": [{"reaction": "Lu_Hf(+1) + Y_Hf(+1) → Lu_Hf–Y_Hf(+2)", "doubt": "Undecided, since in HSE06 it would move by -0.8 eV with the rearranged states that aren't counted.", "binding_eV": {"HSE06": 1.12, "PBE0": 1.13}}, {"reaction": "Lu_Hf(0) + Y_Hf(+1) → Lu_Hf–Y_Hf(+1)", "doubt": "Undecided, since in HSE06 it would move by -0.7 eV with the rearranged states that aren't counted.", "binding_eV": {"HSE06": 1.13, "PBE0": 1.13}}, {"reaction": "Lu_Hf(0) + Y_Hf(0) → Lu_Hf–Y_Hf(0)", "doubt": "Undecided, since in HSE06 it would move by -0.6 eV with the rearranged states that aren't counted.", "binding_eV": {"HSE06": 1.09, "PBE0": 1.09}}, {"reaction": "Lu_Hf(-1) + Y_Hf(-1) → Lu_Hf–Y_Hf(-2)", "binding_eV": {"HSE06": -0.19, "PBE0": -0.19, "r2SCAN": -0.19, "r2SCAN_in_the_large_cell": -0.18}}], "by_fermi_level_in_HSE06": [{"fermi_level": "the host's own trapped hole's", "reaction": "Lu_Hf(+1) + Y_Hf(+1) → Lu_Hf–Y_Hf(+2)", "doubt": "Undecided, since in HSE06 it would move by -1.6 eV with the rearranged states that aren't counted.", "binding_eV": {"HSE06": 1.12}}, {"fermi_level": "mid-gap", "reaction": "Lu_Hf(-1) + Y_Hf(-1) → Lu_Hf–Y_Hf(-2)", "binding_eV": {"HSE06": -0.19}}, {"fermi_level": "the conduction band's bottom", "reaction": "Lu_Hf(-1) + Y_Hf(-1) → Lu_Hf–Y_Hf(-2)", "binding_eV": {"HSE06": -0.19}}], "between_neutral_defects_in_HSE06": {"binding_eV": {"HSE06": 1.09}, "with_their_carriers_in_the_crystal": []}, "further_apart_in_r2SCAN": {"charge": -2, "about": "Some pairings beyond nearest neighbours, on the nearest pair's kinds of site, each relaxed once at its spin, with no search. A negative energy means that it's bound more strongly.", "pairings": [{"sites_apart_Å": 4.54, "energy_above_the_nearest_pair_eV": {"r2SCAN": -0.06}}]}}, "stable_charges_in_HSE06": [2, 1, 0, -2], "charge_transition_levels": [{"transition": "(+2/+1)", "above_valence_band_eV": {"HSE06": 0.22, "PBE0": 0.61}, "below_conduction_band_in_HSE06_eV": 5.46}, {"transition": "(+1/0)", "above_valence_band_eV": {"HSE06": 0.3, "PBE0": 0.68, "r2SCAN": -0.01, "r2SCAN_in_the_large_cell": -0.02}, "below_conduction_band_in_HSE06_eV": 5.39}, {"transition": "(0/-2)", "above_valence_band_eV": {"HSE06": 1.11, "PBE0": 1.5, "r2SCAN": 0.28, "r2SCAN_in_the_large_cell": 0.3}, "below_conduction_band_in_HSE06_eV": 4.57}], "levels_of_metastable_charges_between": [{"transition": "(0/-1)", "above_valence_band_eV": {"HSE06": 1.4, "r2SCAN": 0.31}, "below_conduction_band_in_HSE06_eV": 4.28}, {"transition": "(-1/-2)", "above_valence_band_eV": {"HSE06": 0.83, "r2SCAN": 0.25}, "below_conduction_band_in_HSE06_eV": 4.86}], "parts_alone": {"Lu_Hf": {"stable_charges_in_HSE06": [1, 0, -1], "charge_transition_levels": [{"transition": "(+1/0)", "above_valence_band_eV": {"HSE06": 0.24, "PBE0": 0.62}, "below_conduction_band_in_HSE06_eV": 5.45}, {"transition": "(0/-1)", "above_valence_band_eV": {"HSE06": 0.49, "PBE0": 0.87}, "below_conduction_band_in_HSE06_eV": 5.2}]}, "Y_Hf": {"stable_charges_in_HSE06": [1, 0, -1], "charge_transition_levels": [{"transition": "(+1/0)", "above_valence_band_eV": {"HSE06": 0.25, "PBE0": 0.63}, "below_conduction_band_in_HSE06_eV": 5.44}, {"transition": "(0/-1)", "above_valence_band_eV": {"HSE06": 0.47, "PBE0": 0.85}, "below_conduction_band_in_HSE06_eV": 5.22}]}}, "states": [{"method": "HSE06", "charge": 2, "stable_for_fermi_levels_eV": [0.0, 0.22], "net_spin_μB": 2, "structure": "One Lu lies on a 7-fold site of Hf, with 7 O at 2.17 to 2.29 Å. One Y lies on a 7-fold site of Hf, with 7 O at 2.16 to 2.31 Å. Those two atoms are 3.94 Å apart. Of the host's other atoms, these have drawn together: O–O from 2.79 to 1.44 Å. Of the host's other atoms, these have drawn apart: Hf–O from 2.14 to 3.08 Å. Its largest moments, in μB, are 0.81 on O and 0.80 on O.", "energy_eV": {"HSE06": 12864.868}, "of_which_Kumagai_Oba_correction_eV": 0.112, "nearest_atoms": ["Lu -0.25 1.47 1.28", "Y 0.25 -1.47 -1.28", "O 1.58 -2.99 -2.04", "O -1.03 0.05 -0.16", "O -1.73 2.69 2.34", "O 0.71 2.15 3.17", "O -1.25 -0.07 2.54", "O -0.37 0.07 -2.78", "O -1.33 -2.67 -0.24", "O 1.14 3.11 0.62", "O -1.20 2.67 -0.37", "O 1.85 0.02 -0.64", "O 1.09 -2.08 0.75", "O 1.78 0.61 0.67", "O -0.86 -2.57 -2.98", "O -3.24 -0.33 -1.01"], "next_state_found": {"method": "HSE06", "higher_by_eV": {"HSE06": 0.16}, "net_spin_μB": 2, "structure": "One Lu lies on a 7-fold site of Hf, with 7 O at 2.10 to 2.30 Å. One Y lies on a 7-fold site of Hf, with 7 O at 2.16 to 2.31 Å. Those two atoms are 3.92 Å apart. Of the host's other atoms, these have drawn together: O–O from 2.79 to 1.44 Å. Of the host's other atoms, these have drawn apart: Hf–O from 2.14 to 3.10 Å. Its largest moments, in μB, are 0.80 on O and 0.77 on O."}}, {"method": "HSE06", "charge": 1, "stable_for_fermi_levels_eV": [0.22, 0.3], "net_spin_μB": 1, "structure": "One Lu lies on a 7-fold site of Hf, with 7 O at 2.13 to 2.31 Å. One Y lies on a 7-fold site of Hf, with 7 O at 2.16 to 2.31 Å. Those two atoms are 3.96 Å apart. Of the host's other atoms, these have drawn together: O–O from 2.79 to 1.44 Å. Of the host's other atoms, these have drawn apart: Hf–O from 2.14 to 3.09 Å. Its largest moments, in μB, are 0.79 on O.", "energy_eV": {"HSE06": 12865.092}, "of_which_Kumagai_Oba_correction_eV": 0.012, "nearest_atoms": ["Lu -0.24 1.48 1.29", "Y 0.24 -1.48 -1.29", "O -0.94 0.05 -0.12", "O 1.59 -2.99 -2.05", "O -1.74 2.69 2.35", "O 0.72 2.15 3.17", "O -1.24 -0.06 2.54", "O -0.40 0.06 -2.77", "O -1.31 -2.69 -0.25", "O 1.13 3.11 0.60", "O -1.23 2.64 -0.37", "O 1.86 0.01 -0.65", "O 1.11 -2.09 0.74", "O -0.86 -2.59 -2.99", "O 1.80 0.61 0.66"], "next_state_found": {"method": "HSE06", "higher_by_eV": {"HSE06": 0.11}, "net_spin_μB": 1, "structure": "One Lu lies on a 7-fold site of Hf, with 7 O at 2.13 to 2.36 Å. One Y lies on a 7-fold site of Hf, with 7 O at 2.16 to 2.35 Å. Those two atoms are 3.95 Å apart. Of the host's other atoms, these have drawn together: O–O from 2.79 to 1.44 Å. Of the host's other atoms, these have drawn apart: O–Hf from 2.14 to 2.95 Å. Its largest moments, in μB, are 0.78 on O."}}, {"method": "HSE06", "charge": 0, "stable_for_fermi_levels_eV": [0.3, 1.11], "net_spin_μB": 0, "structure": "One Lu lies on a 7-fold site of Hf, with 7 O at 2.13 to 2.31 Å. One Y lies on a 7-fold site of Hf, with 7 O at 2.16 to 3.05 Å. Those two atoms are 3.62 Å apart. Of the host's other atoms, these have drawn together: O–O from 2.79 to 1.45 Å.", "energy_eV": {"HSE06": 12865.387}, "of_which_Kumagai_Oba_correction_eV": 0, "nearest_atoms": ["Lu -0.25 -1.20 1.33", "Y 0.25 1.20 -1.33", "O -0.86 -2.63 -0.14", "O 2.10 2.17 -0.80", "O -0.44 2.68 -2.75", "O 1.67 -2.14 1.67", "O 1.47 -0.49 -1.92", "O -1.29 -2.64 2.60", "O 1.03 0.56 1.55", "O -1.29 -0.01 -0.24", "O -1.71 0.11 2.45", "O -0.84 2.74 -0.01", "O -0.88 0.04 -2.96", "O 0.92 0.03 2.90"], "next_state_found": {"method": "HSE06", "higher_by_eV": {"HSE06": 0.13}, "net_spin_μB": 0, "structure": "One Lu lies on a 7-fold site of Hf, with 7 O at 2.15 to 2.31 Å. One Y lies on a 7-fold site of Hf, with 7 O at 2.17 to 2.30 Å. Those two atoms are 3.98 Å apart. Of the host's other atoms, these have drawn together: O–O from 2.79 to 1.44 Å. Of the host's other atoms, these have drawn apart: Hf–O from 2.14 to 3.04 Å."}}, {"method": "HSE06", "charge": -1, "stable_for_fermi_levels_eV": null, "net_spin_μB": 1, "structure": "One Lu lies on a 7-fold site of Hf, with 7 O at 2.15 to 2.28 Å. One Y lies on a 7-fold site of Hf, with 7 O at 2.16 to 2.34 Å. Those two atoms are 3.59 Å apart. Its largest moments, in μB, are 0.83 on O.", "energy_eV": {"HSE06": 12866.789}, "of_which_Kumagai_Oba_correction_eV": 0.183}, {"method": "HSE06", "charge": -2, "stable_for_fermi_levels_eV": [1.11, 5.69], "net_spin_μB": 0, "structure": "One Lu lies on a 7-fold site of Hf, with 7 O at 2.13 to 2.32 Å. One Y lies on a 7-fold site of Hf, with 7 O at 2.17 to 2.35 Å. Those two atoms are 3.43 Å apart.", "energy_eV": {"HSE06": 12867.617}, "of_which_Kumagai_Oba_correction_eV": 0.554, "nearest_atoms": ["Lu 1.11 -1.29 0.21", "Y -1.11 1.29 -0.21", "O 2.92 -2.37 0.52", "O 2.29 0.34 -0.53", "O -2.97 0.23 -0.54", "O -2.32 2.94 0.53", "O -0.47 -0.17 1.34", "O 0.40 -2.82 -1.26", "O 1.91 -0.56 2.19", "O -1.91 2.02 -2.21", "O 0.52 2.52 -1.28", "O 0.00 -0.25 -1.52", "O -0.05 -2.88 1.43", "O 0.07 2.44 1.47"], "next_state_found": {"method": "HSE06", "higher_by_eV": {"HSE06": 0.08}, "net_spin_μB": 0, "structure": "One Lu lies on a 7-fold site of Hf, with 7 O at 2.12 to 2.31 Å. One Y lies on a 7-fold site of Hf, with 7 O at 2.17 to 2.36 Å. Those two atoms are 3.45 Å apart."}}], "search": {"charges_tried": [-4, -3, -2, -1, 0, 1, 2], "r2SCAN_relaxations_in_the_small_cell": 427, "r2SCAN_relaxations_in_the_main_cell": 36, "HSE06_relaxations": 46}, "host_crystal": {"lattice": "relaxed in r²SCAN", "primitive_cell_Å": ["5.1140 0.0000 -0.0063", "0.0000 5.1815 0.0000", "-0.8642 0.0000 5.2243"], "atoms_Å": ["Hf 0.8923 0.2168 1.5230", "Hf 3.3574 4.9648 3.6950", "Hf 3.7896 2.8075 1.0828", "Hf 0.4602 2.3740 4.1351", "O -0.1845 3.8465 2.7241", "O 4.4343 1.3350 2.4938", "O 4.0022 1.2557 5.1060", "O 0.2476 3.9258 0.1120", "O 1.6318 0.8613 3.4243", "O 2.6180 4.3202 1.7937", "O 2.1859 3.4521 4.4058", "O 2.0639 1.7294 0.8121"], "static_permittivity_in_r2SCAN_xx_yy_zz": [19.8, 18.3, 15.0], "supercells": {"small": {"atoms": 96, "nearest_image_Å": 10.6}, "main": {"atoms": 144, "nearest_image_Å": 12.4, "matrix": [[-1, 2, -1], [1, 2, 1], [2, -1, -1]], "k_point": [0.23, -0.23, -0.208]}, "large": {"atoms": 288, "nearest_image_Å": 15.9}}}, "notes_on_the_results": {"notes_with_values_in_HSE06_unless_they_name_another_method": ["Lu_Hf–Y_Hf(+2) has more bonds between the host's anions than at -2, so its further holes may be held by the rearranged host as much as by the defect.", "Lu_Hf–Y_Hf(+1) has more bonds between the host's anions than at -2, so its further holes may be held by the rearranged host as much as by the defect.", "Lu_Hf–Y_Hf(+1) has a state in which atoms of the host have joined or left their sites to take the further holes, which isn't counted. It would lie under the less positive charges for a Fermi level below 0.42 eV. The state that is given lies 0.13 eV above it.", "Lu_Hf–Y_Hf(+2) has a state in which atoms of the host have joined or left their sites to take the further holes, which isn't counted. It would lie under the less positive charges for a Fermi level below 0.29 eV. The state that is given lies 0.07 eV above it.", "Lu_Hf(+2) has a state in which atoms of the host have joined or left their sites to take the further holes, which isn't counted. It would lie under the less positive charges for a Fermi level below 0.54 eV.", "Y_Hf(+1) has a state in which atoms of the host have joined or left their sites to take the further holes, which isn't counted. It would lie under the less positive charges for a Fermi level below 0.79 eV. The state that is given lies 0.87 eV above it.", "Y_Hf(+2) has a state in which atoms of the host have joined or left their sites to take the further holes, which isn't counted. It would lie under the less positive charges for a Fermi level below 0.56 eV.", "In HSE06 the host traps a hole by itself, 0.10 eV from the band's edge, so a further one that a defect holds no more than 0.05 eV deeper isn't counted."]}, "run_times": ["search of many r²SCAN relaxations, four at a time, in the small cell, 9 runs (96 atoms): 1,414 to 4,414 s each on 16 vCPUs (AMD EPYC).", "r²SCAN relaxation, in the main cell, 38 runs: 60 to 487 s each on 8 vCPUs (AMD EPYC, Intel Xeon).", "HSE06 band edges, in the primitive cell (12 atoms): 17 s on 32 vCPUs (AMD EPYC).", "r²SCAN band edges, in the primitive cell, 2 runs (12 atoms): 8 to 42 s each on 32 vCPUs (AMD EPYC).", "HSE06 relaxation, in the main cell, 47 runs: 7 to 47 s each on one H100.", "r²SCAN relaxation, in the large cell: 94 s on 32 vCPUs (AMD EPYC).", "r²SCAN relaxation, in the large cell, 4 runs: 7 to 16 s each on one H100.", "PBE0 relaxation, in the main cell, 5 runs: 7 to 21 s each on one H100.", "PBE0 band edges, in the primitive cell (12 atoms): 15 s on 32 vCPUs (AMD EPYC)."]}